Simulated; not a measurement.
{"formula": "Cu2Al2Se3S", "space_group": "C2", "property": "point defect", "of": {"defect": "Cu on Al's site"}, "method": {"name": "r²SCAN supercell at one k-point, searched from several starting structures in PBEsol, corrected for its size, and set against HSE06's band edges", "program": "VASP 6.6.1, with our DFT code for the band edges and the permittivity, and pydefect 0.10.1 for the correction", "known_error": "This sort of defect wasn't checked systematically, but donors' levels deeper than 0.1 eV were 0.4 eV from measured ones on average, and anion vacancies' 0.6 eV; formation energies were 0.5 eV off for Schottky and Frenkel pairs, nearly all in halides, and a like calculation of neutral oxygen vacancies was 0.8 eV off."}, "notes": ["Charges from +4 to −4 were calculated, in a supercell of 48 atoms whose images lie 10.3 Å apart. There, at one mean-value k-point, away from Γ, VASP relaxed 26 defect structures with PBEsol, and then, with r²SCAN, the best at each charge that the defect held. A relaxation stops, often at its first step in the second functional, once it is predicted to gain under 4 meV more in the first or 8 meV in the second, and that gain is counted. One that runs out of steps may have up to 50 meV left. The size correction (after Kumagai and Oba) uses a static permittivity of 8.5 to 8.9 by axis.", "Each charge's spin was chosen in PBEsol, at a k-point that splits degenerate levels, so a higher one may be the true one. Only the nearest neighbours are listed, so longer bonds may be left out.", "The remaining notes are on the crystal's structure and ground state.", "r²SCAN puts Cu's and Ag's filled d levels too high, so such a compound's gap is typically 0.6 to 1.1 eV too narrow, and can close."], "caution": "Some of these results are doubtful; see the notes after them.", "structure": {"cell": {"a": 12.183, "b": 5.52, "c": 5.516, "beta": 116.53}, "sites": [["Cu", "4c", 0.1179, 0, 0.8519], ["Al", "4c", 0.1227, 0.4793, 0.3787], ["Se", "2a", 0, 0.7332, 0], ["Se", "4c", 0.2502, 0.7341, 0.7502], ["S", "2b", 0, 0.2471, 0.5]], "relaxed_in": "r²SCAN", "starting_structure": "a calculated one from the Open Quantum Materials Database"}, "values": {"stable_charges": null, "transition_levels": null, "formation_energy_with_fermi_level_at_valence_band_top_eV": null, "formation_energy_with_fermi_level_in_mid_gap_eV": null}, "ground_state": {"method": "r²SCAN", "program": "our DFT code", "energy_above_hull_meV_per_atom": 4, "magnetic_order": "none"}, "notes_on_the_results": {"notes": ["The band edges are HSE06's, by our DFT code, 2.5 eV apart. Aligned by the mean electrostatic potential, HSE06's valence-band top lies 0.73 eV below r²SCAN's, and its conduction-band bottom 0.06 eV above r²SCAN's, whose gap is 1.68 eV with the supercell's settings. Unless it is said below, a deep level stays put while those edges move, so its depth changes by that edge's shift.", "The defect's levels aren't settled, since at a charge of −4 the whole cell rearranged. Started from the same rearrangement, the perfect supercell gains nothing that matters in PBEsol, so the rearrangement is the defect's own, and reaches too far for this cell.", "The study goes on without counting those runs of the defect, so none of the numbers below is settled. That leaves no calculated state at a charge of −4, though one there may be stable. It may lie far lower, so any formation energy below may be far too high, and any charge beyond those that were calculated is a guess. As the Fermi level rises through the gap, the defect's charge goes from 0 to −1, then −2. (0/−1) lies 0.99 eV above the valence-band top and 1.48 eV below the conduction-band bottom. (−1/−2) lies 1.54 eV above the valence-band top and 0.92 eV below the conduction-band bottom. But one of the defect's orbitals is on the border between those that move with their band edge and those that don't, which leaves its donor level, its acceptor level and its deepest level unsettled.", "At a charge of −2, it has 1 S at 2.26 Å and 3 Se at 2.42 Å, where Al had 1 S at 2.28 Å and 3 Se at 2.40 Å. At a charge of −1, with one unpaired electron and 32% of the atoms' spin on one Cu and one Se, it has 1 S at 2.29 Å and 3 Se at 2.40 Å, where Al had 1 S at 2.28 Å and 3 Se at 2.40 Å. At a charge of 0, with two unpaired electrons, it has 1 S at 2.28 Å and 3 Se at 2.40 Å, where Al had 1 S at 2.28 Å and 3 Se at 2.40 Å.", "Formation energy, not settled: 0.02 eV with the Fermi level in mid-gap (0.26 eV at the valence-band top and −2.13 eV at the conduction-band bottom), under the conditions of growth that favour the defect most, with chemical potentials, counted from the elements at 0 K, of −0.10 eV for Cu and −2.26 eV for Al, in equilibrium with solid CuAlS₂ from the Materials Project and solid Cu₂AlSe₃ from OQMD. Under the conditions that favour it least, it costs 1.13 eV more. Where the energy is below zero, the defect would form until it had moved the Fermi level. These energies put the crystal 4 meV per atom above its competing phases of other formulas, which is within the functional's error, so it is taken as level with them, which narrows the chemical potentials' range or fixes them.", "At a charge of 0 the defect can capture an electron from the conduction-band bottom, which frees 1.48 eV. Its luminescence isn't settled, since its level (0/−1) turns on whether one of its orbitals moves with a band edge, which is in doubt, so these numbers are only for information. The atoms then move, by 0.9 amu^½ Å in mass-weighted distance, and give 0.07 eV to phonons, so the emission peaks at 1.40 eV. Of that relaxation, 0.05 eV is the correction for the cell's size, mostly for the ions' polarisation beyond it. The motion and its forces are only those within the cell. They relax too little within the cell for the phonons' energy to be told from noise, but by a classical estimate the band is 0.15 eV wide at half its height at 300 K. As it came, that energy is 33 meV, for a Huang–Rhys factor of 2.2, which is only for information. The two states' parabolas cross 6.7 eV up, which is the classical barrier to capture without light. Any error in HSE06's gap passes into these energies.", "At a charge of −4 at least one starting structure didn't settle, or rearranged the whole cell, and is left out. Where Cu has a partly filled d or f shell, its levels are less sure, since r²SCAN misplaces such a shell.", "These further numbers aren't settled. A state at a charge of −4 isn't counted, since the whole cell rearranged. If it is counted, then by r²SCAN's own states, at +4, +3, +2, +1, 0, −1, −2 and −4, the uncounted state at a charge of −4 misses being stable by 1.65 eV."]}, "run_times": {"this_property": ["Our DFT code, r²SCAN single point (8 atoms, 60 k-points): 9 s on 4 vCPUs (Intel Xeon).", "Our DFT code, HSE06 single point with band energies (8 atoms, 60 k-points, bands at 2 k-points): 64 s on 16 vCPUs (AMD EPYC).", "Our DFT code, r²SCAN single point with band energies (8 atoms, 135 k-points, bands at 4 k-points): 18 s on 4 vCPUs (Intel Xeon 6975P-C).", "Our DFT code, r²SCAN DFPT Γ-point phonons, permittivity and Born charges with their ground state (8 atoms, 96 k-points, further k-points of its own for the field's response): 1.9 min on 4 vCPUs (AMD EPYC 9R45).", "pydefect, finite-size charge corrections, 35 runs: 1 to 3 s each on 4 vCPUs (AMD EPYC), summing to 76 s.", "Its runs, timed or not, include those on the perfect crystal, and any on an element, but not those behind its hull of competing phases."]}}